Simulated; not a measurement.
{"step": "TiHCpCl2* → TiCpCl2* + H*", "abbreviations": {"Cp": "cyclopentadienyl, C5H5"}, "face": "Al₃Ti(110)", "about": "Part of a network of reactions for the thermal atomic layer deposition of Al3Ti on itself. The slab was cut from the crystal at rev-vdW-DF2's lattice (a = 3.833, c = 8.610 Å), and is 8.1 Å thick, with its lowest 57% of atoms held and Al outermost. In rev-vdW-DF2 it had the lowest surface energy of 23 endings of 9 low-index faces that aren't polar, each in its smallest cell, at chemical potentials midway between those of the film's equilibria with its two neighbouring solids. In rev-vdW-DF2's tests of this slab with Cl, CO and an adatom, a finer k-mesh than the energies' moved an energy of adsorption by up to 0.03 eV (1.9%), a wider cell (where the site was the same) by 0.007 eV (0.5%), and more held layers by 0.07 eV (4.5%), where the percentages are of those energies' mean size.", "method": "Plane-wave PAW DFT in our DFT code. rev-vdW-DF2 made the structures and vibrations, from starts that learned potentials proposed, and r²SCAN+rVV10, optB88-vdW and RPBE are single points on those structures. optB88-vdW is close kin to rev-vdW-DF2, so their agreement shows little, and RPBE has no dispersion, so it binds large fragments too weakly. A star marks what is adsorbed. Each fragment is alone in its cell on a clean face, where a film that grows is crowded and rough. Energies are electronic, with no zero-point energy unless they say so. The slab is Al66Ti18, with its lowest 48 atoms held, in a cell of 1.40 nm² by 25 Å, with a dipole correction. Its k-mesh is 2×2 shifted for structures and 3×3 shifted for energies, which are extrapolated from a Gaussian smearing of 0.2 eV. Each energy had a search for lower electronic states. rev-vdW-DF2's also tested for a magnet, and the other methods have spin only where it found one. Wavenumbers are with the slab held still, so by the reduced mass the stretch of a bond to one of its atoms is too low, by up to about half where that atom is much the lighter. Reactants and products are each at their lowest found, and apart, from runs that aren't among those timed here. Atoms count as bonded within 1.22 times the sum of their covalent radii plus 0.1 Å, and hollows of different stacking aren't told apart.", "search": "The learned potential PET-MAD began 18 scans and 40 guesses with the bonds half made, and refined the lowest, which it also tried at 24 other places. Another learned potential climbed from 32 copies of the lowest tops. DFT tried 3 of the lowest paths, and a lower one may exist. Moves between sites and conformers are taken to be faster than the step. One calculator jumped between all these structures, which is the likely cause of any warning on its trajectory's energy.", "known_errors": ["Against 15 barriers of small molecules on Ru, Rh, Ir and NiAl, derived from measurements (three are those of functionals that match molecular beams, one of them RPBE), the mean absolute error was 0.41 eV (46% of the mean size) in rev-vdW-DF2, 0.50 (55%) in r²SCAN+rVV10, 0.35 (39%) in optB88-vdW and 0.16 (18%) in RPBE. On average rev-vdW-DF2 put the 7 from the gas 0.56 eV (77%) too low, the 5 splittings on the surface 0.29 eV (31%) too low and the 3 recombinations 0.28 eV (22%) too high. In rev-vdW-DF2, 29 differences between them of over 0.2 eV (0.87 on average) were 58% off, and 86% had the right sign. So rev-vdW-DF2 missed our pass mark (0.2 eV and 25%, with differences under 50% off and 85% right in sign). RPBE met it. Trends between faces are barely tested. No measured case had a halogen, a precursor or a large ligand, or was on Mo or a silicide.", "In all 26 whole reactions that were checked against tabulated enthalpies (of metal halides, carbonyls and RuO₄), all four methods put the way from the gaseous precursor to the film too far uphill, by a mean 1.6 to 1.9 eV a molecule (47% to 57% of the mean size). Their spread doesn't show this error, and how it's shared among the steps is unknown.", "A random 162 steps were searched again on PET-MAD alone, about three times as hard and from another seed. In rev-vdW-DF2 its top was over 0.1 eV lower (about 14% of a typical barrier) in 24, and that much higher in 11. Only 10 of the lower ones were converged saddles that lead to the products, and those were at most 0.5 eV lower.", "As a test of the program alone, VASP made r²SCAN+rVV10 single points on the same structures for 1099 steps of smaller fragments without spin. Its barriers differed from our DFT code's by a mean 0.004 eV (0.6% of their mean size), and by at most 0.03."], "outcome": "The top is a saddle that was converged on DFT's forces, with a negative curvature along its mode. DFT relaxations from its two sides gave the structures before and after it. Those could stop at 0.05 eV/Å, so either may be a shelf and no true minimum.", "top_above_the_reactants_eV": {"rev-vdW-DF2": 0.54, "r²SCAN+rVV10": 0.5, "optB88-vdW": 0.55, "RPBE": 0.5, "range": "0.05 eV, 10% of their mean size (0.05 eV without RPBE)"}, "reaction_energy_eV": {"rev-vdW-DF2": 0.12, "r²SCAN+rVV10": 0.09, "optB88-vdW": 0.11, "RPBE": 0.08, "range": "0.04 eV, of values near zero (0.03 eV without RPBE)", "signs": "agree"}, "rates": {"about": "By transition-state theory, at kT/h over the highest in free energy of the top and the two sides, with no tunnelling, diffusion or count of equivalent paths. Where two fragments meet, a constant is per site, and is to be multiplied by both coverages. The adsorbate's atoms vibrate harmonically on a rigid slab, with imaginary modes and those under 50 cm⁻¹ raised to that, which understates the entropy of what is loosely bound.", "°C": [200, 300, 400], "forward": {"rev-vdW-DF2_zero_point_change_to_the_top_eV": -0.07, "rev-vdW-DF2_prefactor_over_the_top_at_300_°C_per_s": "9.0e+12", "log10_rate_constant_per_s": {"rev-vdW-DF2": [7.9, 8.8, 9.5], "r²SCAN+rVV10": [8.4, 9.2, 9.8], "optB88-vdW": [7.8, 8.8, 9.4], "RPBE": [8.3, 9.2, 9.8], "range": [0.6, 0.4, 0.4], "range_without_RPBE": [0.6, 0.4, 0.4]}}, "backward": {"rev-vdW-DF2_zero_point_change_to_the_top_eV": -0.06, "rev-vdW-DF2_prefactor_over_the_top_at_300_°C_per_s": "1.2e+13", "log10_rate_constant_per_s": {"rev-vdW-DF2": [9.1, 9.9, 10.4], "r²SCAN+rVV10": [9.3, 10.0, 10.5], "optB88-vdW": [9.0, 9.8, 10.3], "RPBE": [9.2, 9.9, 10.4], "range": [0.3, 0.2, 0.2], "range_without_RPBE": [0.3, 0.2, 0.2]}}}, "in_rev-vdW-DF2": {"apart": {"TiHCpCl2*": "Ti to 4 Al and 1 Ti; Cl to 1 Al (×2); H to 1 Ti", "TiCpCl2*": "Ti to 4 Al and 1 Ti; Cl to 1 Al (×2)", "H*": "H to 2 Al and 1 Ti"}, "along_the_path": {"before": {"eV_against_the_top_on_the_structures_mesh": -0.21, "parting_Ti1–H14_Å": 1.86, "bonded": "Ti to 3 Al and 1 Ti; Cl to 1 Al (×2); H to 1 Ti"}, "top": {"eV_against_the_top_on_the_structures_mesh": 0.0, "parting_Ti1–H14_Å": 2.5, "bonded": "Ti to 3 Al; Cl to 1 Al (×2); H to 1 Ti"}, "after": {"eV_against_the_top_on_the_structures_mesh": -0.1, "parting_Ti1–H14_Å": 3.34, "bonded": "Ti to 5 Al; Cl to 1 Al (×2); H to 1 Al and 1 Ti"}}, "at_the_top": {"bonds_to_the_slab_Å": {"Ti1–Al(s)": [2.8, 2.95, 2.97], "Cl12–Al(s)": [2.32], "Cl13–Al(s)": [2.29], "H14–Ti(s)": [1.85]}, "own_bonds_Å": {"Ti1–C2": 2.34, "Ti1–C4": 2.35, "C2–C4": 1.43, "Ti1–C6": 2.39, "C4–C6": 1.43, "Ti1–C8": 2.42, "C6–C8": 1.41, "Ti1–C10": 2.39, "C2–C10": 1.42, "C8–C10": 1.42, "Ti1–Cl12": 2.56, "Ti1–Cl13": 2.6}, "bader_charge_e": -1.47, "bader_charges_e": {"Ti1": 1.35, "C2": -0.15, "C4": -0.26, "C6": -0.15, "C8": -0.1, "C10": -0.11, "Cl12": -0.8, "Cl13": -0.79}, "work_function_eV": {"clean": 4.3, "with_it": 4.07}, "d_band_centre_of_the_bonded_atoms_when_clean_eV": 1.23, "moment_of_the_cell_μB": 0.67, "largest_move_of_a_slab_atom_Å": 0.15, "wavenumbers_cm-1": "410i 43 59 67 74 100 134 148 164 169 196 236 259 305 311 345 449 579 587 774 789 802 825 831 879 906 985 997 1044 1057 1114 1237 1342 1362 1396 1415 1421 3044 3128 3131 3151 3164", "structure_Å": "Ti1 0.00 0.00 1.72; C2 -1.55 -1.01 3.16; H3 -2.61 -0.87 2.98; C4 -0.73 -2.05 2.61; H5 -1.10 -2.97 2.15; C6 0.60 -1.86 3.10; H7 1.45 -2.51 2.91; C8 0.59 -0.73 3.95; H9 1.46 -0.31 4.45; C10 -0.72 -0.21 3.99; H11 -1.04 0.67 4.53; Cl12 2.08 1.38 2.29; Cl13 -1.03 2.33 2.27; H14 -2.03 0.77 0.49; Al(s) 0.73 0.12 -1.15; Al(s) -0.59 2.34 0.03; Al(s) -0.64 -2.09 -0.03; Al(s) 2.10 2.20 0.12; Ti(s) -1.99 0.07 -1.22"}}, "doubts": ["Some of these results are doubtful; see the notes after them."], "notes_on_the_results": {"doubts": ["TiHCpCl2* has a moment in r²SCAN+rVV10 that differs from rev-vdW-DF2's by over 2 μB, so that energy may include the slab's own magnetism.", "TiCpCl2* has a moment in r²SCAN+rVV10 that differs from rev-vdW-DF2's by over 2 μB, so that energy may include the slab's own magnetism."]}, "run_times": ["a search for a fragment's poses with the learned potential PET-MAD (98 atoms): 1,444 s on 16 vCPUs (Intel Xeon).", "a search for a step's saddles with the learned potential PET-MAD (98 atoms): 862 s on 16 vCPUs (Intel Xeon).", "rev-vdW-DF2 search for a saddle and its ends in our DFT code, with the learned potential PET-MAD choosing the steps, 2 runs (98 atoms): 1,107 to 2,045 s each on 16 vCPUs (Intel Xeon).", "rev-vdW-DF2 relaxation of a slab in our DFT code (84 atoms): 22 s on 16 vCPUs (AMD EPYC).", "rev-vdW-DF2 single point on a slab in our DFT code, with a search for lower electronic states, 3 runs (84 to 98 atoms): 16 to 228 s each on 16 vCPUs (AMD EPYC).", "r²SCAN+rVV10 single point on a slab in our DFT code, with a search for lower electronic states, 2 runs (84 to 98 atoms): 87 to 2,776 s each on 16 vCPUs (AMD EPYC, Intel Xeon).", "optB88-vdW single point on a slab in our DFT code, with a search for lower electronic states, 2 runs (84 to 98 atoms): 23 to 149 s each on 16 vCPUs (AMD EPYC).", "RPBE single point on a slab in our DFT code, with a search for lower electronic states, 2 runs (84 to 98 atoms): 21 to 416 s each on 16 vCPUs (AMD EPYC, Intel Xeon).", "searches for saddles and their ends with a learned potential, and not DFT (98 atoms): 31 s on one shared H100.", "rev-vdW-DF2 force constants of an adsorbate by finite differences in our DFT code, 3 runs (98 atoms): 475 to 574 s each on 16 vCPUs (AMD EPYC)."]}